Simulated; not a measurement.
{"formula": "Rb5TlCl6", "space_group": "C2/m", "property": "effective masses", "method": {"name": "r²SCAN+rVV10 without spin–orbit coupling or phonons, as the bare bands' conductivity masses, averaged over each edge's carriers at 300 K", "program": "The DFT code and BoltzTraP2 26.3.1"}, "notes": ["A carrier's mass is the harmonic mean over directions.", "The distance to the next band is the least at one k-point, among the states within 0.1 eV of the edge.", "Spin–orbit coupling on its heavy atoms can change the masses markedly.", "Coordinates of k are in the reciprocal axes of the conventional cell.", "The remaining notes are on the crystal's structure and ground state.", "Without spin–orbit coupling, the gap in r²SCAN+rVV10 of a halide of Tl or Pb is typically about 10% too narrow.", "With spin–orbit coupling a gap in r²SCAN+rVV10 is usually too narrow, so it needn't be nearer the real one than the gap without."], "caution": "Some of these results are doubtful; see the notes after them.", "values": {"electron_mass_mₑ": 1.2, "electron_masses_by_direction_mₑ": {"at 6° from a": 0.93, "along b": 0.96, "at 6° from the normal to the ab plane": 2.1}, "electron_density_of_states_mass_mₑ": 1.1, "effective_density_of_conduction_states_at_300_K_per_cm3": 3.1e+19, "conduction_bottom_at": "zone-boundary point k = (0, 0, 0.5)", "distance_to_the_next_conduction_band_eV": 0.42, "hole_mass_mₑ": 7.9, "hole_masses_by_direction_mₑ": {"at 6° from [10−1]": 4.3, "at 6° from [101]": 7.8, "along b": 46}, "hole_density_of_states_mass_mₑ": 9.6, "effective_density_of_valence_states_at_300_K_per_cm3": 7.5e+20, "valence_top_at": "zone-boundary point k = (0, 0, 0.5)", "distance_to_the_next_valence_band_eV": 0.8}, "structure": {"cell": {"a": 7.978, "b": 13.817, "c": 7.976, "beta": 109.47}, "sites": [["Rb", "2a", 0, 0, 0], ["Rb", "4g", 0, 0.3337, 0], ["Rb", "4h", 0, 0.1668, 0.5], ["Tl", "2d", 0, 0.5, 0.5], ["Cl", "4i", 0.2524, 0, 0.7477], ["Cl", "8j", 0.248, 0.3349, 0.7486]], "relaxed_in": "r²SCAN+rVV10", "starting_structure": "a calculated one from the Alexandria database"}, "ground_state": {"method": "r²SCAN+rVV10", "program": "dft", "energy_above_hull_meV_per_atom": 10, "magnetic_order": "none"}, "notes_on_the_results": {"on_the_method": {"known_error": "We have no test on bands as narrow as its holes', whose masses depend strongly on the functional, and whose real carriers often hop as small polarons."}}, "run_times": {"this_property": ["r²SCAN+rVV10 single point with band energies, 5 runs (12 atoms, 3×3×3 k-mesh): from 7 s (bands at 46 k-points) to 32 s (bands at 320 k-points) on 16 vCPUs (Intel Xeon), summing to 91 s.", "BoltzTraP2, band interpolation and Boltzmann transport (12 atoms, 4 bands, 413 irreducible k-points): 6 s on 4 vCPUs (AMD EPYC).", "Together these used 25 vCPU-minutes."]}}